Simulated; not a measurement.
{"formula": "Li3YSc2Te6", "space_group": "C2/m", "property": "relaxed structure and formation energy", "method": {"name": "r²SCAN+rVV10", "program": "dft"}, "notes": ["A learned potential took the relaxation's first steps, and DFT finished it. No distortion of lower symmetry was looked for, except any that an order of spins or orbitals brings, so the crystal may be unstable against one.", "The values with spin–orbit coupling rest on a further run, with no atom moved. All the others leave it out.", "The hull is built from a list of measured and predicted phases of these elements, in the same method. Most of those were relaxed by a learned potential and then loosely by DFT, which in a few left the potential's cell as it was.", "In our tests the cohesive energies of 22 transition metals missed by 0.4 eV per atom on average, and a compound carries its elements' errors in proportion.", "A label such as Li1 counts that element's sites, in the structure's order.", "The formation energy is relative to bcc Li, hcp Y (ferromagnetic in r²SCAN+rVV10, unlike the real metal; the moments lower that metal by about 40 meV per Y atom), hcp Sc (ferromagnetic in r²SCAN+rVV10, unlike the real metal; the moments lower that metal by about 40 meV per Sc atom) and trigonal Te.", "Our list of phases has no other structure of this formula, so none was compared.", "Without spin–orbit coupling, a narrow gap in r²SCAN+rVV10 of a compound of Sb, Te, Hg or Tl can be too wide as well as too narrow.", "With spin–orbit coupling a gap in r²SCAN+rVV10 is usually too narrow, so it needn't be nearer the real one than the gap without."], "structure": {"cell": {"a": 7.286, "b": 12.622, "c": 7.369, "beta": 109.28}, "sites": [["Li", "2a", 0, 0, 0], ["Li", "4g", 0, 0.3362, 0], ["Y", "2d", 0, 0.5, 0.5], ["Sc", "4h", 0, 0.1671, 0.5], ["Te", "4i", 0.2375, 0, 0.7479], ["Te", "8j", 0.2448, 0.1726, 0.2528]], "relaxed_in": "r²SCAN+rVV10", "before_relaxation": {"source": "a calculated one from the Alexandria database", "space_group": "C2/m", "cell": {"a": 7.316, "b": 12.675, "c": 7.413, "beta": 109.26}, "sites": [["Li", "2a", 0, 0, 0], ["Li", "4g", 0, 0.3371, 0], ["Y", "2d", 0, 0.5, 0.5], ["Sc", "4h", 0, 0.1673, 0.5], ["Te", "4i", 0.2373, 0, 0.7482], ["Te", "8j", 0.2444, 0.1727, 0.2523]]}}, "values": {"formation_energy_eV_per_atom": -1.425, "energy_above_hull_meV_per_atom": 15, "cohesive_energy_eV_per_atom": 4.15, "band_gap_eV": 0.94, "gap_is_direct": false, "least_direct_gap_eV": 1.61, "density_g_per_cm3": 5.01, "volume_Å3_per_atom": 26.65, "magnetic_order": "none", "formation_energy_with_spin_orbit_eV_per_atom": -1.417, "band_gap_with_spin_orbit_eV": 0.65, "least_direct_gap_with_spin_orbit_eV": 1.38, "dimensions_of_bonding": 3, "is_polar": false, "nearest_neighbours_Å": {"Li–Te": 2.93, "Sc–Te": 2.94, "Y–Te": 3.05}, "neighbours": {"Li1": "6 Te (2 at 2.93 and 4 at 3.03 Å) [LiTe₆ octahedron]", "Li2": "6 Te (2 at 2.95, 2 at 3.01 and 2 at 3.04 Å) [LiTe₆ octahedron]", "Y": "6 Te at 3.05 Å [YTe₆ octahedron]", "Sc": "6 Te (4 at 2.94 and 2 at 2.95 Å) [ScTe₆ octahedron]", "Te1": "3 Li (1 at 2.93 and 2 at 3.01 Å), 2 Sc at 2.95 Å and 1 Y at 3.05 Å", "Te2": "2 Sc at 2.94 Å, 3 Li (1 at 2.95, 1 at 3.03 and 1 at 3.04 Å) and 1 Y at 3.05 Å"}, "lowest_mixture_of_other_formulas": [{"formula": "LiScTe2", "space_group": "P-3m1", "share_of_atoms": 0.667, "formation_energy_eV_per_atom": -1.395, "structure_is_from": "OQMD"}, {"formula": "LiYTe2", "space_group": "R-3m", "share_of_atoms": 0.333, "formation_energy_eV_per_atom": -1.532, "structure_is_by_analogy": true}], "energy_above_that_mixture_meV_per_atom": 15}, "notes_on_the_results": {"notes": ["Through its 6 Te, each Li shares edges with 6 Li, 2 Y and 4 Sc, and corners with 2 Y and 4 Sc. Through its 6 Te, Y shares edges with 6 Li and 6 Sc, and corners with 6 Li. Through its 6 Te, Sc shares edges with 6 Li, 3 Y and 3 Sc, and corners with 6 Li.", "No moments survive from a start with parallel spins.", "The band gap is indirect, from Γ to the zone-boundary point k = (0, 1, 0). The least direct gap lies at a point near k = (0, 0.65, 0). Here k is in the reciprocal axes of the conventional cell."], "on_the_method": {"known_error": "On compounds with a large volume per atom in our tests, it missed measured formation enthalpies by 0.06 eV per atom and volumes by 1.7% on average. Its competing phases and elements may have used any of our builds. Put on one zero, their energies agreed within 0.13 meV per atom in nine of ten, but about one magnetic run in fifty ended in another state."}}, "run_times": {"relaxation_and_ground_state": ["The learned potential PET-MAD, first guess at the structure, which DFT may not use (12 atoms): 10 s on 4 vCPUs (Intel Xeon).", "r²SCAN+rVV10 single point, 2 runs (12 atoms): 6 s (3×3×3 k-mesh) and 12 s (30 k-points, spin-polarised) on 4 vCPUs (Intel Xeon).", "r²SCAN+rVV10 single point, 2 runs (12 atoms): 7 s (192 k-points) and 7 s (5×5×5 k-mesh) on 16 vCPUs (Intel Xeon).", "r²SCAN+rVV10 relaxation (12 atoms, 4×4×4 k-mesh, 5 steps): 12 s on 16 vCPUs (Intel Xeon).", "r²SCAN+rVV10 single point with band energies, 2 runs (12 atoms, 40 k-points): 6 s (bands at 40 k-points) and 9 s (bands at 79 k-points) on 16 vCPUs (Intel Xeon).", "r²SCAN+rVV10 single point with band energies (12 atoms, 40 k-points, bands at 8 k-points): 12 s on 4 vCPUs (Intel Xeon).", "r²SCAN+rVV10+SOC single point with band energies, 2 runs (12 atoms, 3×3×3 k-mesh): 10 s (bands at 11 k-points) and 12 s (with a search for the band edges over many further k-points) on 16 vCPUs (Intel Xeon).", "Together these used 19 vCPU-minutes."]}}